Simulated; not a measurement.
{"formula": "CaSnF6", "space_group": "R-3", "property": "Seebeck coefficient against doping and temperature", "of": {"carriers": "electrons"}, "method": {"name": "Boltzmann equation at a constant relaxation time, on r²SCAN's bands with spin–orbit coupling", "program": "The DFT code and BoltzTraP2 26.3.1", "known_error": "In our only tests with gaps over 1 eV in r²SCAN, on three oxides and TiCoSb, whose gaps reach 2.2 eV, it fell short of all 14 measured coefficients, typically by a third."}, "notes": ["BoltzTraP2 interpolated the bands from 88 k-points that symmetry leaves distinct, and misses further points near the edges by about 1 meV.", "Each mass is that of one parabolic band with as many electrons and the same conductivity or Seebeck coefficient.", "The values without an axis are for grains of all orientations side by side.", "While one sign of carrier conducts, the coefficient depends on how the relaxation time changes with energy, and not on its length. The second set of values has scattering in proportion to the density of states, which in doped crystals missed measurements by more, nearly always falling short, and sometimes had the wrong sign.", "The highest power factor is sought among the dopings of 10¹⁷ to 10²¹ per cm³ that give the coefficient the carriers' own sign, and leave the Fermi level within 0.5 eV of the gap.", "Doping only moves the Fermi level in the static crystal's bands, which is crude at 10²¹ per cm³. Phonon drag and polarons are left out, and whether the crystal can be so doped or so heated isn't calculated.", "The remaining notes are on the crystal's structure and ground state.", "The gap of a halide in r²SCAN is typically 25 to 35% too narrow, by our tests."], "structure": {"cell": {"a": 5.678, "c": 14.707}, "sites": [["Ca", "3a", 0, 0, 0], ["Sn", "3b", 0, 0, 0.5], ["F", "18f", 0.0237, 0.4214, 0.2442]], "relaxed_in": "r²SCAN", "starting_structure": "a calculated one from the Materials Project"}, "values": {"net_doping_per_cm3": [1e+18, 1e+19, 1e+20, 1e+21], "seebeck_coefficient_microvolt_per_K": {"300 K": [-455, -261, -97, -23], "600 K": [-546, -349, -165, -46], "900 K": [-599, -402, -212, -67]}, "seebeck_coefficient_with_scattering_by_density_of_states_microvolt_per_K": {"300 K": [-404, -214, -65, -6], "600 K": [-494, -298, -121, -12], "900 K": [-545, -348, -160, -20]}, "seebeck_coefficient_by_axis_microvolt_per_K": {"a": {"300 K": [-455, -261, -97, -23], "600 K": [-546, -349, -165, -46], "900 K": [-599, -402, -212, -67]}, "c": {"300 K": [-454, -260, -97, -23], "600 K": [-545, -349, -165, -46], "900 K": [-599, -402, -211, -67]}}, "conductivity_over_relaxation_time_1e18_per_ohm_m_s": {"300 K": [0.037, 0.37, 3.6, 28], "600 K": [0.035, 0.35, 3.4, 27], "900 K": [0.034, 0.34, 3.3, 26]}, "conductivity_over_relaxation_time_by_axis_1e18_per_ohm_m_s": {"a": {"300 K": [0.037, 0.37, 3.5, 28], "600 K": [0.035, 0.35, 3.4, 27], "900 K": [0.033, 0.33, 3.2, 26]}, "c": {"300 K": [0.038, 0.38, 3.6, 28], "600 K": [0.036, 0.36, 3.5, 28], "900 K": [0.034, 0.34, 3.3, 26]}}, "fermi_level_above_the_conduction_band_bottom_eV": {"300 K": [-0.07, -0.01, 0.1, 0.42], "600 K": [-0.2, -0.08, 0.07, 0.42], "900 K": [-0.35, -0.17, 0.04, 0.4]}, "conductivity_mass_in_electron_masses": {"300 K": [0.76, 0.76, 0.79, 1.0], "600 K": [0.8, 0.8, 0.82, 1.0], "900 K": [0.84, 0.84, 0.86, 1.1]}, "seebeck_mass_in_electron_masses": {"300 K": [0.74, 0.74, 0.75, 0.77], "600 K": [0.75, 0.75, 0.76, 0.77], "900 K": [0.76, 0.76, 0.76, 0.77]}, "highest_power_factor_over_relaxation_time_1e10_W_per_m_K2_s": {"300 K": 3.5, "600 K": 9.5, "900 K": 16}, "doping_at_that_power_factor_per_cm3": {"300 K": 6e+19, "600 K": 2e+20, "900 K": 3e+20}, "seebeck_coefficient_at_that_power_factor_microvolt_per_K": {"300 K": -132, "600 K": -136, "900 K": -144}, "gap_of_these_bands_eV": 6.69}, "ground_state": {"method": "r²SCAN", "program": "dft", "energy_above_hull_meV_per_atom": 0, "magnetic_order": "none"}, "notes_on_the_results": {"notes": ["The bands have a gap of 6.69 eV, against a gap of 6.70 eV without spin–orbit coupling.", "Within 0.3 eV of their bottom, the conduction bands have minima at Γ (one valley)."]}, "run_times": {"this_property": ["r²SCAN+SOC single point with band energies, 2 runs (8 atoms, 4×4×4 k-mesh): 7 s (bands at 60 k-points) and 8 s (bands at 52 k-points) on 16 vCPUs (AMD EPYC).", "BoltzTraP2, band interpolation and Boltzmann transport (8 atoms, 14 bands, 88 irreducible k-points): 6 s on 4 vCPUs (AMD EPYC).", "BoltzTraP2, band interpolation and search for valleys (8 atoms, 14 bands, 88 irreducible k-points): 2 s on 4 vCPUs (AMD EPYC).", "Together these used 4.5 vCPU-minutes."]}}